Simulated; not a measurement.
{"formula": "Li2PbZrF8", "space_group": "I-4", "property": "electric field gradients and quadrupole couplings", "method": {"name": "r²SCAN", "program": "dft", "known_error": "In our tests on 74 crystals, 83 quadrupole couplings of various elements lay typically 10% from the measured ones, and within 25% four times in five, though small ones can be far off."}, "notes": ["The gradients are for atoms at rest. Vzz is the tensor's principal value of largest size. A coupling is the size of eQVzz/h, for the isotope's tabulated quadrupole moment Q (Stone, IAEA, INDC(NDS)-0833, 2021). A site's number counts its element's sites in the structure's order.", "Spin–orbit coupling is left out, which can move the gradients at and beside Pb. In our tests it moved some heavy elements' by next to nothing, and Bi's in Bi₂Se₃ by over half.", "We haven't compared a gradient at Pb with measurement, so the known error doesn't cover it.", "The remaining notes are on the crystal's structure and ground state.", "The gap of a halide in r²SCAN is typically 25 to 35% too narrow, by our tests.", "With spin–orbit coupling a gap in r²SCAN is usually too narrow, so it needn't be nearer the real one than the gap without."], "caution": "Some of these results are doubtful; see the notes after them.", "structure": {"cell": {"a": 5.179, "c": 11.165}, "sites": [["Li", "2a", 0, 0, 0], ["Li", "2c", 0, 0.5, 0.25], ["Pb", "2b", 0, 0, 0.5], ["Zr", "2d", 0, 0.5, 0.75], ["F", "8g", 0.1268, 0.2825, 0.9067], ["F", "8g", 0.1855, 0.7876, 0.311]], "relaxed_in": "r²SCAN", "starting_structure": "a calculated one, made by putting other elements into a structure from the Materials Project or the Crystallography Open Database and relaxing it with the learned potential PET-OMat"}, "values": {"sites": {"Li1": {"Vzz_1e21_V_per_m2": 0.0}, "Li2": {"Vzz_1e21_V_per_m2": 0.22, "asymmetry": 0.0, "Vzz_axis": "along c", "isotope": "7Li", "quadrupole_coupling_size_MHz": 0.214, "highest_NQR_line_MHz": 0.107}, "Pb": {"Vzz_1e21_V_per_m2": -2.85, "asymmetry": 0.0}, "Zr": {"Vzz_1e21_V_per_m2": 0.32, "asymmetry": 0.0, "isotope": "91Zr", "quadrupole_coupling_size_MHz": 1.37, "highest_NQR_line_MHz": 0.411}, "F1": {"Vzz_1e21_V_per_m2": 5.49, "asymmetry": 0.78}, "F2": {"Vzz_1e21_V_per_m2": 5.45, "asymmetry": 0.82}}}, "ground_state": {"method": "r²SCAN", "program": "dft", "energy_above_hull_meV_per_atom": 11, "magnetic_order": "none"}, "notes_on_the_results": {"notes": ["At Li1, Vzz is under 0.005 in size, and is counted as zero.", "Where the asymmetry is near 1, Vzz's sign and axis say little."]}, "run_times": {"this_property": ["r²SCAN single point with electric field gradients (12 atoms, 245 k-points): 9 s on 4 vCPUs (AMD EPYC)."]}}